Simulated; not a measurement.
{"formula": "LaPmBr5", "space_group": "P2_1/m", "property": "magnetic ground state among collinear orders", "method": {"name": "r²SCAN+rVV10", "program": "our DFT code", "known_error": "On insulators without a U in our tests, it told rightly whether a magnet has a net moment or is an antiferromagnet in 124 of 135, missed measured ordered moments by 0.4 μB on average, and gave an order to 9 of 22 that really have none. Its competing phases and elements may have used any of our builds. Put on one zero, their energies agreed within 0.13 meV per atom in nine of ten, but about one magnetic run in fifty ended in another state."}, "notes": ["The moments are spins alone, and a site's is that within a sphere whose radius is about 0.4 of its atom's shortest bond.", "Pm is calculated as trivalent, with its 4f electrons held in the core, so their moment and levels are left out. Its PAW file is pslibrary's, regenerated with an added f projector that was set by agreement with VASP.", "Going by its neighbours Nd and Sm, Pm is probably divalent in salts such as its diiodide, but is held trivalent here. This crystal's salt-forming anions can't take three electrons from each Pm, so it may really hold Pm²⁺, with another gap, volume and energy, or lie above a mixture that does."], "caution": "Some of these results are doubtful; see the notes after them.", "structure": {"cell": {"a": 7.757, "b": 4.193, "c": 13.301, "beta": 88.65}, "sites": [["La", "2e", 0.0705, 0.25, 0.1649], ["Pm", "2e", 0.5757, 0.25, 0.6573], ["Br", "2e", 0.1561, 0.25, 0.9312], ["Br", "2e", 0.3111, 0.25, 0.4894], ["Br", "2e", 0.6685, 0.25, 0.2745], ["Br", "2e", 0.6475, 0.25, 0.8761], ["Br", "2e", 0.9547, 0.25, 0.6702]], "relaxed_in": "r²SCAN+rVV10", "starting_structure": "a calculated one from the Alexandria database"}, "values": {"magnetic_order_without_4f_moments": "antiferromagnetic", "kind_of_order_is_decided_in_this_method": false, "net_moment_without_4f_moments_μB_per_formula_unit": 0.0, "site_moments_without_4f_moments_μB": {"La": [0.16, -0.16], "Pm": [0.19, -0.19]}, "list_of_orders": [{"order": "the ground state's order (spins opposed in none of the Pm–Pm pairs at 4.85 Å, none of the La–La pairs at 5.01 Å and all of the La–Pm pairs at 5.88 Å)", "energy_meV_per_magnetic_atom": -1.0}, {"order": "spins opposed in none of the Pm–Pm pairs at 4.85 Å, all of the La–La pairs at 5.01 Å and all of the La–Pm pairs at 5.88 Å", "energy_meV_per_magnetic_atom": -0.9}, {"order": "spins opposed in all of the Pm–Pm pairs at 4.85 Å, all of the La–La pairs at 5.01 Å and all of the La–Pm pairs at 5.88 Å", "energy_meV_per_magnetic_atom": -0.7}, {"order": "parallel spins", "energy_meV_per_magnetic_atom": 0}]}, "ground_state": {"method": "r²SCAN+rVV10", "program": "our DFT code", "energy_above_hull_meV_per_atom": 1}, "notes_on_the_results": {"notes": ["By their coarse meshes of k-points, the list's energies can be several meV off.", "Its only moments lie outside the 4f shells of Pm. The real crystal's order would be set by the 4f moments, which are left out.", "The crystal's strongest bonds, judged by their lengths, formed layers before its relaxation, and now form a three-dimensional network.", "The magnetic order is undecided, since the lowest states are too close to rank with confidence. One of them has a net moment of 1.0 μB per formula unit, and the values are for another. Spins are parallel out to 5.01 Å, and opposed in all of the La–Pm pairs at 5.88 Å and in none at 7.28 Å. The spins form (1 0 −1) layers 1.2 to 5.5 Å apart, two up and two down.", "This is the lowest state found from 19 collinear starts. The list's distances and energies, per La or Pm atom, are from rougher runs with fewer k-points, on the structure relaxed from parallel spins. With the full k-points, and relaxed only where that promised a gain, this state lies 0.9 meV per La or Pm atom below parallel spins. Relaxing this order promised next to no gain, so its structure is the one to which the parallel start relaxed. The gap depends on the order: in r²SCAN+rVV10 and on the same k-points, another state, with a net moment of 1.0 μB per formula unit, has a gap that is 0.22 eV narrower. The list leaves out further states, from −0.6 up."]}}